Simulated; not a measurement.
{"formula": "YCoGe2", "space_group": "Cmcm", "property": "Bader charges", "method": {"name": "r²SCAN, with Bader's analysis of the density", "program": "our DFT code", "known_error": "In our tests on over 100 crystals, our DFT code's and VASP's mean charges of an element differed by 0.01 e in the median, and by about 0.3 e at most, in perchlorates, where our DFT code's match a calculation with all the electrons."}, "notes": ["Sites are numbered by element in the order of the structure's list, and are given only where an element's atoms differ by 0.05 e or more.", "A Bader charge is not an oxidation state: in a salt it's usually smaller, and in an alloy it also counts how the atoms share the space.", "Our own script averages the atoms' charges, and gives any maximum of the density on a bond between two like atoms of a non-metal or metalloid to those atoms.", "Electrons between the atoms, as in an electride, count as an atom's unless the density has a maximum there.", "The remaining notes are on the crystal's structure and ground state.", "r²SCAN puts the magnetic metals Cr, Fe and Co too low in energy beside many of their compounds, so one that has been made can seem unstable, most of all where that element is among its competing phases."], "structure": {"cell": {"a": 4.137, "b": 16.464, "c": 4.114}, "sites": [["Y", "4c", 0, 0.1101, 0.25], ["Co", "4c", 0, 0.3188, 0.25], ["Ge", "4c", 0, 0.4548, 0.25], ["Ge", "4c", 0, 0.7497, 0.25]], "relaxed_in": "r²SCAN", "starting_structure": "a calculated one from the Materials Project"}, "values": {"mean_charges_e": {"Y": 1.71, "Co": -0.58, "Ge": -0.57}, "charges_of_unlike_sites_e": {"Ge1": -0.83, "Ge2": -0.3}, "mean_basin_volumes_Å3": {"Y": 15.6, "Co": 14.3, "Ge": 20.1}}, "ground_state": {"method": "r²SCAN", "program": "our DFT code", "energy_above_hull_meV_per_atom": 7, "magnetic_order": "none"}, "run_times": {"this_property": ["Our DFT code, r²SCAN single point with Bader charges (8 atoms, 576 k-points): 14 s on 4 vCPUs (AMD EPYC)."]}}